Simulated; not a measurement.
{"formula": "Cs2RbAuF6", "space_group": "Fm-3m", "property": "refractive index and optical absorption", "method": {"name": "r²SCAN by independent particles, moved to HSE06's gap, without excitons, local fields, phonons or spin–orbit coupling", "program": "dft", "known_error": "We have no test on magnets, and in our tests on 54 other crystals with direct gaps over 1.2 eV, it missed the refractive index measured below the gap by 3% on average."}, "notes": ["In a magnet one shift for all transitions is crude, and those within an ion's own shell, which colour many such crystals, are missing. If p, d or f levels of Au form a band edge, spin–orbit coupling mixes them, which can brighten a weak or forbidden transition, though not one that parity forbids.", "Spin–orbit coupling, which is left out, narrows the band gap by an estimated 0.09 eV, and may move the onsets by as much.", "The onsets share the error of HSE06's gap. We have no test on such magnets, and in our tests on 44 magnetic insulators of 3d metals HSE06 missed the measured gap by 0.7 eV on average.", "The remaining notes are on the crystal's structure and ground state.", "r²SCAN can choose the wrong magnetic order, or give one to a crystal that really has none."], "caution": "Some of these results are doubtful; see the notes after them.", "values": {"refractive_index_at_long_wavelengths": 1.59, "electronic_permittivity": 2.52, "refractive_index_at_589_nm": 1.62, "abbe_number": 17, "onset_of_direct_absorption_at_1_per_μm_eV": 3.11, "onset_above_band_gap_eV": 0.0, "onset_of_direct_absorption_at_10_per_μm_eV": 3.11, "direct_absorption_at_589_nm_per_μm": 0, "efficiency_of_an_ideal_solar_cell_0.5_μm_thick_by_direct_absorption_percent": 0.7}, "structure": {"cell": {"a": 9.48}, "sites": [["Cs", "8c", 0.25, 0.25, 0.25], ["Rb", "4a", 0, 0, 0], ["Au", "4b", 0.5, 0.5, 0.5], ["F", "24e", 0.2769, 0, 0]], "relaxed_in": "r²SCAN", "starting_structure": "a calculated one from the Materials Project"}, "ground_state": {"method": "r²SCAN", "program": "dft", "energy_above_hull_meV_per_atom": 42, "magnetic_order": "antiferromagnetic"}, "notes_on_the_results": {"notes": ["Every transition is moved up by 1.45 eV, which makes the least direct gap 3.11 eV, as in HSE06. That is also its band gap.", "The transition across r²SCAN's least direct gap is weak: its Kane energy 2|p|²/m is 0.07 eV, as a mean over polarisations. Several states lie at each end, and the Kane energy is summed over those at one end. No transition at that point up to 3.0 eV higher has a mean Kane energy of 1 eV. But absorption is strong just above that gap, so the transition across the least direct gap doesn't describe the edge.", "Up to 10 eV, the mean ε₂, smoothed by 0.1 eV, has peaks of 4.1 at 5.7 eV, 6.5 at 6.5 eV and 0.20 at 7.1 eV.", "Sunlight (AM1.5G) offers 1.3 mA/cm² above the band gap of 3.11 eV, of which a film 500 nm thick on a mirror, with no reflection at its front, absorbs 0.3. With only the radiative loss of a perfect absorber with that gap, a film's efficiency would be 0.7%.", "The order of its spins splits polarisations that the given structure makes alike, so the spread of the onsets is unsure, and the birefringence may owe something to that order.", "The remaining notes are on the crystal's structure and ground state.", "Without a U, the gap in r²SCAN of a compound with moments on an open d shell can be several times too narrow."]}, "run_times": {"this_property": ["HSE06 single point with band energies (20 atoms, 25 k-points, bands at 3 k-points, spin-polarised): 69 s on 16 vCPUs (Intel Xeon).", "r²SCAN single point with independent-particle optics (20 atoms, 108 k-points, 169 bands, k·p interpolation between the k-points, spin-polarised): 51 s on 16 vCPUs (Intel Xeon).", "r²SCAN single point with independent-particle optics (20 atoms, 108 k-points, 1 k-point for the optics, 33 empty bands, spin-polarised): 23 s on 16 vCPUs (Intel Xeon).", "Together these used 38 vCPU-minutes."]}}